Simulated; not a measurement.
{"formula": "ScIr3", "space_group": "Pm-3m", "property": "surface energy and work function", "of": {"face": "(1 0 0)", "termination": "half a plane of Ir, with ScIr at 1.96 Å beneath it as cut"}, "method": {"name": "r²SCAN on a slab", "program": "dft", "known_error": "In our r²SCAN tests, work functions were 0.2 eV too low on average and up to 0.7 (37 faces of 16 crystals), and five elements' mean surface energies within 21% of measurement; compounds' are untested."}, "notes": ["The surface stress is rough: in our test on one face of a metal, it went from 0.8 to 1.9 N/m with the mesh and the thickness.", "The cut leaves half of one plane on each side, and a face that ends in a whole plane can have very different values.", "The cut breaks 39.1 Ir–Ir (2.77 Å) and 26.1 Sc–Ir (2.77 Å) bonds per nm², for the two new faces together.", "The slab is bare and stoichiometric. A learned potential (PET-OMat) chose its cut and starting positions, from which r²SCAN relaxed it. A reconstruction may have been missed, and no other thickness was tried.", "The values leave out spin–orbit coupling."], "structure": {"cell": {"a": 3.918}, "sites": [["Sc", "1a", 0, 0, 0], ["Ir", "3c", 0, 0.5, 0.5]], "relaxed_in": "r²SCAN", "starting_structure": "a calculated one from the Materials Project", "slab": {"atoms": 32, "thickness_A": 15.7, "surface_cell": {"a": 5.54, "b": 5.54, "gamma": 90.0}}}, "values": {"surface_energy_J_per_m2": 2.65, "work_function_eV": 4.67, "tensile_surface_stress_averaged_over_directions_N_per_m": 1.4, "outer_atoms_move_out_from_slab_middle_A": {"Ir": -0.26}}, "ground_state": {"method": "r²SCAN", "program": "dft", "energy_above_hull_meV_per_atom": 6, "magnetic_order": "none"}, "notes_on_the_results": {"notes": ["Another cut of this face gives 2.8 J/m², as the mean of its two sides."]}, "run_times": {"this_property": ["The learned potential PET-OMat, first guess at the structure, which DFT may not use (4 atoms): 7 s on 4 vCPUs (Intel Xeon).", "The learned potential PET-OMat, screening and relaxations of candidate slabs, 3 runs (at most 112 atoms): from 28 s (1 face) to 2.0 min (8 faces) on 16 vCPUs (AMD EPYC), summing to 3.0 min.", "r²SCAN relaxation in a fixed cell (28 atoms, 49 k-points, cell with vacuum, 4 steps): 53 s on 4 vCPUs (Intel Xeon Platinum 8375C).", "r²SCAN relaxation in a fixed cell, 4 runs (cell with vacuum, 5 steps): from 19 s (16 atoms, 100 k-points) to 64 s (48 atoms, 35 k-points) on 16 vCPUs (AMD EPYC), summing to 2.9 min.", "r²SCAN single point, 7 runs: from 17 s (4 atoms, 3,332 k-points) to 54 s (8 atoms, 1,680 k-points) on 4 vCPUs, summing to 4.1 min.", "r²SCAN single point, 3 runs (cell with vacuum): from 47 s (24 atoms, 140 k-points) to 78 s (48 atoms, 70 k-points) on 16 vCPUs (AMD EPYC), summing to 2.9 min.", "Together these used 2.7 vCPU-hours.", "These runs were for 5 cuts of its faces together."]}}